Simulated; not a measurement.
{"formula": "Ag3CrF7", "space_group": "Cm", "property": "relaxed structure and formation energy", "method": {"name": "r²SCAN", "program": "dft", "known_error": "On oxides and halides in our tests, it missed measured formation enthalpies by 0.07 eV per atom and volumes by 1% on average. Its competing phases and elements may have used any of our builds. Put on one zero, their energies agreed within 0.13 meV per atom in nine of ten, but about one magnetic run in fifty ended in another state."}, "notes": ["DFT took every step of the relaxation. No distortion of lower symmetry was looked for, except any that an order of spins or orbitals brings, so the crystal may be unstable against one.", "The hull is built from a list of measured and predicted phases of these elements, in the same method. Most of those were relaxed by a learned potential and then loosely by DFT, which in a few left the potential's cell as it was.", "In our tests the cohesive energies of 22 transition metals missed by 0.4 eV per atom on average, and a compound carries its elements' errors in proportion.", "The states at the Fermi level are averaged over about 0.1 eV.", "A label such as Ag1 counts that element's sites, in the structure's order.", "The formation energy is relative to fcc Ag, antiferromagnetic bcc Cr and F₂ molecules.", "Without a U, r²SCAN can turn an insulating oxide or halide with moments into a metal.", "r²SCAN can give a metal moments that are too large, or that the real one lacks, and can choose the wrong order."], "values": {"formation_energy_eV_per_atom": -1.918, "energy_above_hull_meV_per_atom": 25, "cohesive_energy_eV_per_atom": 3.58, "band_gap_eV": 0.0, "states_at_fermi_level_per_eV_per_atom": 0.53, "unenhanced_sommerfeld_coefficient_mJ_per_K2_per_mol_of_atoms": 1.25, "density_g_per_cm3": 5.7, "volume_Å3_per_atom": 13.48, "magnetic_order": "ferromagnetic", "kind_of_order_is_decided_in_this_method": true, "net_moment_μB_per_formula_unit": 2.0, "dimensions_of_bonding": 3, "is_polar": true, "nearest_neighbours_Å": {"Cr–F": 1.86, "Ag–F": 2.14}, "neighbours": {"Ag1": "7 F at 2.28 to 2.81 Å and 2 Ag at 3.04 Å", "Ag2": "7 F at 2.14 to 2.59 Å and 1 Ag at 3.04 Å", "Cr": "6 F (2 at 1.86, 1 at 1.88 and 3 at 1.90 Å) [CrF₆ octahedron, angles 85 to 95°]", "F1, F4 and F5": "1 Cr at 1.86 to 1.90 Å and 3 Ag at 2.37 to 2.81 Å", "F2": "1 Cr at 1.90 Å and 3 Ag (2 at 2.36 and 1 at 2.75 Å)", "F3": "3 Ag (2 at 2.14 and 1 at 2.28 Å)"}, "shortest_distances_of_other_pairs_Å": {"Ag–Cr": 3.46}, "lowest_mixture_of_other_formulas": [{"formula": "Ag6CrF12", "space_group": "R-3", "share_of_atoms": 0.576, "formation_energy_eV_per_atom": -1.677, "structure_is_from": "Alexandria"}, {"formula": "Ag2CrF5", "space_group": "C2/c", "share_of_atoms": 0.364, "formation_energy_eV_per_atom": -2.17, "structure_is_from": "Alexandria"}, {"formula": "CrF3", "space_group": "R-3c", "share_of_atoms": 0.061, "formation_energy_eV_per_atom": -3.105, "structure_is_from": "the Materials Project"}], "energy_above_that_mixture_meV_per_atom": 24}, "structure": {"cell": {"a": 8.043, "b": 7.359, "c": 5.89, "beta": 121.73}, "sites": [["Ag", "2a", 0, 0, 0], ["Ag", "4b", -0.0002, 0.245, 0.5836], ["Cr", "2a", 0.4995, 0, 0.0771], ["F", "2a", 0.3556, 0, 0.2458], ["F", "2a", 0.6184, 0, 0.8703], ["F", "2a", 0.9945, 0, 0.3836], ["F", "4b", 0.1574, 0.317, 0.3076], ["F", "4b", 0.3405, 0.1897, 0.8473]], "relaxed_in": "r²SCAN", "before_relaxation": {"source": "a calculated one from the Alexandria database", "space_group": "Cm", "cell": {"a": 8.232, "b": 7.508, "c": 6.195, "beta": 123.27}, "sites": [["Ag", "2a", 0, 0, 0], ["Ag", "4b", 0.0022, 0.2566, 0.5331], ["Cr", "2a", 0.4964, 0, 0.025], ["F", "2a", 0.3497, 0, 0.1867], ["F", "2a", 0.6163, 0, 0.8194], ["F", "2a", 0.9875, 0, 0.372], ["F", "4b", 0.1549, 0.3111, 0.2595], ["F", "4b", 0.3398, 0.1972, 0.7954]]}}, "notes_on_the_results": {"notes": ["Through its 7 F, each Ag shares edges with 6 Ag and 2 Cr, and corners with 2 Ag and 2 Cr. Through its 6 F, Cr shares edges with 6 Ag, and corners with 6 Ag.", "The crystal lies 25 meV per atom above another structure of this formula, one built by analogy with a form of Ag₂NiCrF₇, in space group Cmmm. That structure has a formation energy of −1.943 eV per atom and 14.0 Å³ per atom, and is listed with 11 atoms in its primitive cell. On its own mesh of k-points, that structure's gap is zero in r²SCAN (a full calculation may find another magnetic order, and a gap that differs by about 1 eV).", "The relaxed crystal is itself among the listed phases, one from Alexandria.", "Its Fermi level lies about 0.2 eV below a gap of about 1.7 eV, with 1 hole between them for every 11 atoms."]}, "run_times": {"relaxation_and_ground_state": ["The learned potential PET-OMat, first guess at the structure, which DFT may not use (11 atoms): 9 s on 4 vCPUs (AMD EPYC).", "r²SCAN single point, 10 runs: from 11 s (11 atoms, 60 k-points, spin-polarised) to 2.8 min (22 atoms, 300 k-points, spin-polarised) on 4 vCPUs, summing to 11 min.", "r²SCAN single point, 24 runs (spin-polarised): from 7 s (11 atoms, 180 k-points, light settings) to 48 s (11 atoms, 600 k-points) on 16 vCPUs, summing to 7.4 min.", "r²SCAN single point, 2 runs (spin-polarised): 4 s (11 atoms, 600 k-points) and 4 s (22 atoms, 90 k-points, light settings) on one H100 GPU.", "r²SCAN relaxation (11 atoms, 252 k-points, spin-polarised, 8 steps): 5 s on one H100 GPU.", "r²SCAN relaxation (11 atoms, 100 k-points, spin-polarised, 12 steps): 65 s on 4 vCPUs (AMD EPYC 9R45).", "r²SCAN relaxation, 4 runs (spin-polarised): from 31 s (11 atoms, 294 k-points, 7 steps) to 2.3 min (22 atoms, 300 k-points, 7 steps) on 16 vCPUs (AMD EPYC), summing to 4.8 min.", "r²SCAN single point with band energies (11 atoms, 600 k-points, bands at 398 k-points, spin-polarised): 5.3 min on 4 vCPUs (Intel Xeon Platinum 8259CL).", "r²SCAN single point with band energies (11 atoms, 600 k-points, bands at 41 k-points, spin-polarised): 34 s on 16 vCPUs (AMD EPYC).", "Together these used 4.5 vCPU-hours and 13 s of an H100."]}}